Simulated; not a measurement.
{"material": "amorphous Mg₀.₈B₀.₂O₁.₁ on GaN", "family": "amorphous insulators on GaN and silicon carbide", "design": {"channel": "GaN", "host": "Mg", "guest": "B", "share": 0.2, "nitrogen": 0}, "what": "one periodic stack of amorphous Mg₀.₈B₀.₂O₁.₁ and GaN(0001), with two interfaces", "formula": "Ga120Mg56B14H18N120O86", "method": "Quenched from the melt with the learned potential PET-MAD, and partly relaxed in r²SCAN with the channel's inner planes held. The barriers use this stack's line-up, HSE06 edges for the channel, and dielectric-dependent PBE0 edges for the vibrating glass. The channel is two mirrored halves, whose backs are capped with hydrogen and face each other across a gap.", "check_against_measurements": {"summary": "Barriers for holes were compared with 18 photoemission values from three groups, mostly of simple oxides on GaN. A change of insulator within one group's values was 0.63 eV off, against 1.03 eV for predicting no change, but among the metal oxides alone it was hardly better than predicting no change. Barriers for electrons failed the same check (1.6 eV off, no better than no change), and oxynitrides, the interface's own dipole and the other properties are unchecked.", "properties": {"barrier for holes": {"bar": "missed, with an error in a change of 0.63 eV, where 0.5 was allowed and predicting no change gives 1.03", "least_change_taken_as_resolved": "0.65 eV"}}, "failed": {"barrier for electrons": "an error in a change of 1.63 eV, against a bar of 0.50 and 1.60 for predicting no change"}}, "known_limit": "Against 12 measured cases on GaN and SiC, ten of this method's conduction edges were within about 0.8 eV, as often high as low. MgO's was about 3 eV too low, and that of an oxide of Al and Ti 1.5 eV too high. So a change in the barrier for electrons between insulators was no better than predicting none.", "caveats": ["By our own rule, a cell is partly crystallised if its cations' strongest Bragg peak is over half a perfect crystal's. Glassy ones have 0.15 to 0.4 of it, and some lie between.", "The hybrid's gaps of these glasses can miss those of real films by about 2 eV either way. Silica's is 9.9 eV against a measured 8.9 (Afanas'ev and Stesmans, 2000), and MgO's barriers on GaN are 2.3 eV for holes and 0.1 for electrons, against a measured 1.2 and 2.8 (Supardan and colleagues, 2019)."], "why_null": "On GaN, this method put the conduction edge about 3 eV too low for MgO, and 1.5 eV too high for an oxide of Al and Ti, so it gives no barrier for electrons for insulators like those.", "against_photoemission": "This very pair wasn't compared. In the check's MgO on GaN, the insulator's conduction edge over the channel's valence edge is 2.91 eV below one group's measured value, and the barrier for holes is 1.12 eV above one group's measured value. This design may miss by another amount.", "quench_ps": 13.8, "partly_crystallised": false, "strongest_bragg_peak_of_the_cations": 0.208, "barriers_ev": {"electrons": null, "holes": 1.374}, "r2scan_gap_at_one_k_point_ev": 1.566, "largest_force_left_ev_angstrom": 0.107, "structure_from_learned_potential": {"lattice_angstrom": [[9.567, 5.524, 0.0], [-9.567, 5.524, 0.0], [0.0, 0.0, 48.63]], "sites_fractional": [["Ga", 0.998, 0.4954, 0.5784], ["Ga", 0.1718, 0.8312, 0.5761], ["Ga", 0.0047, 0.0006, 0.5778], ["Ga", 0.1692, 0.3317, 0.5775], ["Ga", 0.3355, 0.6645, 0.5747], ["Ga", 0.3361, 0.1637, 0.5768], ["Ga", 0.5052, 0.4959, 0.5784], ["Ga", 0.6701, 0.8292, 0.5772], ["Ga", 0.4998, 0.9954, 0.5746], ["Ga", 0.6658, 0.3297, 0.5787], ["Ga", 0.8387, 0.6653, 0.5771], ["Ga", 0.8332, 0.1607, 0.5779], ["N", 0.1657, 0.6609, 0.5636], ["N", 0.335, 0.9958, 0.5624], ["N", 0.1698, 0.1676, 0.5641], ["N", 0.3363, 0.4975, 0.5648], ["N", 0.5033, 0.8303, 0.5631], ["N", 0.5023, 0.3302, 0.5637], ["N", 0.6705, 0.664, 0.5637], ["N", 0.8359, 0.9969, 0.5638], ["N", 0.6671, 0.1635, 0.5645], ["N", 0.8327, 0.495, 0.5642], ["N", 0.0062, 0.8338, 0.5643], ["N", 0.0009, 0.3295, 0.5648], ["Ga", 0.1657, 0.6655, 0.5234], ["Ga", 0.3332, 0.9996, 0.5229], ["Ga", 0.1669, 0.1667, 0.5239], ["Ga", 0.334, 0.499, 0.5238], ["Ga", 0.5011, 0.8331, 0.523], ["Ga", 0.5008, 0.3332, 0.5239], ["Ga", 0.6671, 0.6662, 0.5239], ["Ga", 0.8337, 0.9997, 0.5239], ["Ga", 0.6673, 0.1672, 0.5238], ["Ga", 0.833, 0.4991, 0.5241], ["Ga", 0.0006, 0.8335, 0.5238], ["Ga", 0.0001, 0.333, 0.5242], ["N", 0.0, 0.5, 0.5104], ["N", 0.1667, 0.8333, 0.5104], ["N", 0.0, 0.0, 0.5104], ["N", 0.1667, 0.3333, 0.5104], ["N", 0.3333, 0.6667, 0.5104], ["N", 0.3333, 0.1667, 0.5104], ["N", 0.5, 0.5, 0.5104], ["N", 0.6667, 0.8333, 0.5104], ["N", 0.5, 0.0, 0.5104], ["N", 0.6667, 0.3333, 0.5104], ["N", 0.8333, 0.6667, 0.5104], ["N", 0.8333, 0.1667, 0.5104], ["Ga", 0.0, 0.5, 0.4701], ["Ga", 0.1667, 0.8333, 0.4701], ["Ga", 0.0, 0.0, 0.4701], ["Ga", 0.1667, 0.3333, 0.4701], ["Ga", 0.3333, 0.6667, 0.4701], ["Ga", 0.3333, 0.1667, 0.4701], ["Ga", 0.5, 0.5, 0.4701], ["Ga", 0.6667, 0.8333, 0.4701], ["Ga", 0.5, 0.0, 0.4701], ["Ga", 0.6667, 0.3333, 0.4701], ["Ga", 0.8333, 0.6667, 0.4701], ["Ga", 0.8333, 0.1667, 0.4701], ["N", 0.1667, 0.6667, 0.457], ["N", 0.3333, 1.0, 0.457], ["N", 0.1667, 0.1667, 0.457], ["N", 0.3333, 0.5, 0.457], ["N", 0.5, 0.8333, 0.457], ["N", 0.5, 0.3333, 0.457], ["N", 0.6667, 0.6667, 0.457], ["N", 0.8333, 1.0, 0.457], ["N", 0.6667, 0.1667, 0.457], ["N", 0.8333, 0.5, 0.457], ["N", 0.0, 0.8333, 0.457], ["N", 1.0, 0.3333, 0.457], ["Ga", 0.1667, 0.6667, 0.4167], ["Ga", 0.3333, 1.0, 0.4167], ["Ga", 0.1667, 0.1667, 0.4167], ["Ga", 0.3333, 0.5, 0.4167], ["Ga", 0.5, 0.8333, 0.4167], ["Ga", 0.5, 0.3333, 0.4167], ["Ga", 0.6667, 0.6667, 0.4167], ["Ga", 0.8333, 1.0, 0.4167], ["Ga", 0.6667, 0.1667, 0.4167], ["Ga", 0.8333, 0.5, 0.4167], ["Ga", 0.0, 0.8333, 0.4167], ["Ga", 1.0, 0.3333, 0.4167], ["N", 0.0, 0.5, 0.4036], ["N", 0.1667, 0.8333, 0.4036], ["N", 0.0, 0.0, 0.4036], ["N", 0.1667, 0.3333, 0.4036], ["N", 0.3333, 0.6667, 0.4036], ["N", 0.3333, 0.1667, 0.4036], ["N", 0.5, 0.5, 0.4036], ["N", 0.6667, 0.8333, 0.4036], ["N", 0.5, 0.0, 0.4036], ["N", 0.6667, 0.3333, 0.4036], ["N", 0.8333, 0.6667, 0.4036], ["N", 0.8333, 0.1667, 0.4036], ["Ga", 0.0, 0.5, 0.3633], ["Ga", 0.1667, 0.8333, 0.3633], ["Ga", 0.0, 0.0, 0.3633], ["Ga", 0.1667, 0.3333, 0.3633], ["Ga", 0.3333, 0.6667, 0.3633], ["Ga", 0.3333, 0.1667, 0.3633], ["Ga", 0.5, 0.5, 0.3633], ["Ga", 0.6667, 0.8333, 0.3633], ["Ga", 0.5, 0.0, 0.3633], ["Ga", 0.6667, 0.3333, 0.3633], ["Ga", 0.8333, 0.6667, 0.3633], ["Ga", 0.8333, 0.1667, 0.3633], ["N", 0.1667, 0.6667, 0.3502], ["N", 0.3333, 1.0, 0.3502], ["N", 0.1667, 0.1667, 0.3502], ["N", 0.3333, 0.5, 0.3502], ["N", 0.5, 0.8333, 0.3502], ["N", 0.5, 0.3333, 0.3502], ["N", 0.6667, 0.6667, 0.3502], ["N", 0.8333, 1.0, 0.3502], ["N", 0.6667, 0.1667, 0.3502], ["N", 0.8333, 0.5, 0.3502], ["N", 0.0, 0.8333, 0.3502], ["N", 1.0, 0.3333, 0.3502], ["H", 0.3333, 1.0, 0.3292], ["H", 0.1667, 0.1667, 0.3292], ["H", 0.3333, 0.5, 0.3292], ["H", 0.5, 0.8333, 0.3292], ["H", 0.6667, 0.6667, 0.3292], ["H", 0.6667, 0.1667, 0.3292], ["H", 0.8333, 0.5, 0.3292], ["H", 0.0, 0.8333, 0.3292], ["H", 1.0, 0.3333, 0.3292], ["Ga", 0.0074, 0.5021, 0.999], ["Ga", 0.1726, 0.8315, 0.0035], ["Ga", 0.0011, 0.0009, 0.0025], ["Ga", 0.1707, 0.3358, 0.9991], ["Ga", 0.3379, 0.6662, 0.0048], ["Ga", 0.3288, 0.1636, 0.9979], ["Ga", 0.506, 0.5086, 0.9999], ["Ga", 0.6706, 0.8398, 0.9985], ["Ga", 0.5036, 0.0015, 0.0006], ["Ga", 0.6626, 0.3361, 0.9993], ["Ga", 0.8412, 0.6749, 0.9997], ["Ga", 0.8362, 0.171, 0.0002], ["N", 0.1675, 0.6633, 0.0151], ["N", 0.3376, 0.004, 0.0133], ["N", 0.1679, 0.1672, 0.0131], ["N", 0.3379, 0.5005, 0.0142], ["N", 0.5064, 0.8377, 0.0143], ["N", 0.4953, 0.3339, 0.0121], ["N", 0.6742, 0.6743, 0.0127], ["N", 0.8351, 0.0031, 0.0135], ["N", 0.6665, 0.1701, 0.0127], ["N", 0.8366, 0.5035, 0.0113], ["N", 0.0072, 0.8358, 0.014], ["N", 0.0041, 0.336, 0.0132], ["Ga", 0.1656, 0.6651, 0.0546], ["Ga", 0.3348, 0.0019, 0.0536], ["Ga", 0.1677, 0.1674, 0.0532], ["Ga", 0.3338, 0.4989, 0.054], ["Ga", 0.5022, 0.8348, 0.0541], ["Ga", 0.499, 0.3331, 0.0527], ["Ga", 0.6676, 0.668, 0.053], ["Ga", 0.8329, 0.0003, 0.0535], ["Ga", 0.6668, 0.1673, 0.0532], ["Ga", 0.834, 0.5004, 0.0525], ["Ga", 0.0004, 0.8333, 0.0541], ["Ga", 0.001, 0.3339, 0.0531], ["N", 0.0, 0.5, 0.0666], ["N", 0.1667, 0.8333, 0.0666], ["N", 0.0, 0.0, 0.0666], ["N", 0.1667, 0.3333, 0.0666], ["N", 0.3333, 0.6667, 0.0666], ["N", 0.3333, 0.1667, 0.0666], ["N", 0.5, 0.5, 0.0666], ["N", 0.6667, 0.8333, 0.0666], ["N", 0.5, 0.0, 0.0666], ["N", 0.6667, 0.3333, 0.0666], ["N", 0.8333, 0.6667, 0.0666], ["N", 0.8333, 0.1667, 0.0666], ["Ga", 0.0, 0.5, 0.1068], ["Ga", 0.1667, 0.8333, 0.1068], ["Ga", 0.0, 0.0, 0.1068], ["Ga", 0.1667, 0.3333, 0.1068], ["Ga", 0.3333, 0.6667, 0.1068], ["Ga", 0.3333, 0.1667, 0.1068], ["Ga", 0.5, 0.5, 0.1068], ["Ga", 0.6667, 0.8333, 0.1068], ["Ga", 0.5, 0.0, 0.1068], ["Ga", 0.6667, 0.3333, 0.1068], ["Ga", 0.8333, 0.6667, 0.1068], ["Ga", 0.8333, 0.1667, 0.1068], ["N", 0.1667, 0.6667, 0.12], ["N", 0.3333, 1.0, 0.12], ["N", 0.1667, 0.1667, 0.12], ["N", 0.3333, 0.5, 0.12], ["N", 0.5, 0.8333, 0.12], ["N", 0.5, 0.3333, 0.12], ["N", 0.6667, 0.6667, 0.12], ["N", 0.8333, 1.0, 0.12], ["N", 0.6667, 0.1667, 0.12], ["N", 0.8333, 0.5, 0.12], ["N", 0.0, 0.8333, 0.12], ["N", 1.0, 0.3333, 0.12], ["Ga", 0.1667, 0.6667, 0.1602], ["Ga", 0.3333, 1.0, 0.1602], ["Ga", 0.1667, 0.1667, 0.1602], ["Ga", 0.3333, 0.5, 0.1602], ["Ga", 0.5, 0.8333, 0.1602], ["Ga", 0.5, 0.3333, 0.1602], ["Ga", 0.6667, 0.6667, 0.1602], ["Ga", 0.8333, 1.0, 0.1602], ["Ga", 0.6667, 0.1667, 0.1602], ["Ga", 0.8333, 0.5, 0.1602], ["Ga", 0.0, 0.8333, 0.1602], ["Ga", 1.0, 0.3333, 0.1602], ["N", 0.0, 0.5, 0.1734], ["N", 0.1667, 0.8333, 0.1734], ["N", 0.0, 0.0, 0.1734], ["N", 0.1667, 0.3333, 0.1734], ["N", 0.3333, 0.6667, 0.1734], ["N", 0.3333, 0.1667, 0.1734], ["N", 0.5, 0.5, 0.1734], ["N", 0.6667, 0.8333, 0.1734], ["N", 0.5, 0.0, 0.1734], ["N", 0.6667, 0.3333, 0.1734], ["N", 0.8333, 0.6667, 0.1734], ["N", 0.8333, 0.1667, 0.1734], ["Ga", 0.0, 0.5, 0.2136], ["Ga", 0.1667, 0.8333, 0.2136], ["Ga", 0.0, 0.0, 0.2136], ["Ga", 0.1667, 0.3333, 0.2136], ["Ga", 0.3333, 0.6667, 0.2136], ["Ga", 0.3333, 0.1667, 0.2136], ["Ga", 0.5, 0.5, 0.2136], ["Ga", 0.6667, 0.8333, 0.2136], ["Ga", 0.5, 0.0, 0.2136], ["Ga", 0.6667, 0.3333, 0.2136], ["Ga", 0.8333, 0.6667, 0.2136], ["Ga", 0.8333, 0.1667, 0.2136], ["N", 0.1667, 0.6667, 0.2268], ["N", 0.3333, 1.0, 0.2268], ["N", 0.1667, 0.1667, 0.2268], ["N", 0.3333, 0.5, 0.2268], ["N", 0.5, 0.8333, 0.2268], ["N", 0.5, 0.3333, 0.2268], ["N", 0.6667, 0.6667, 0.2268], ["N", 0.8333, 1.0, 0.2268], ["N", 0.6667, 0.1667, 0.2268], ["N", 0.8333, 0.5, 0.2268], ["N", 0.0, 0.8333, 0.2268], ["N", 1.0, 0.3333, 0.2268], ["H", 0.3333, 1.0, 0.2478], ["H", 0.1667, 0.1667, 0.2478], ["H", 0.3333, 0.5, 0.2478], ["H", 0.5, 0.8333, 0.2478], ["H", 0.6667, 0.6667, 0.2478], ["H", 0.6667, 0.1667, 0.2478], ["H", 0.8333, 0.5, 0.2478], ["H", 0.0, 0.8333, 0.2478], ["H", 1.0, 0.3333, 0.2478], ["O", 0.3185, 0.1504, 0.9587], ["Mg", 0.9759, 0.9237, 0.6882], ["O", 0.9615, 0.6448, 0.813], ["Mg", 0.1997, 0.5105, 0.7537], ["Mg", 0.0281, 0.946, 0.7771], ["B", 0.5121, 0.8658, 0.6858], ["O", 0.6806, 0.6554, 0.6578], ["O", 0.5708, 0.227, 0.7232], ["O", 0.7096, 0.0247, 0.9075], ["Mg", 0.3657, 0.2806, 0.6806], ["O", 0.8159, 0.2156, 0.7633], ["Mg", 0.5571, 0.8852, 0.9321], ["O", 0.403, 0.8835, 0.695], ["O", 0.3005, 0.4704, 0.6564], ["O", 0.8479, 0.9327, 0.7684], ["Mg", 0.515, 0.6502, 0.6356], ["O", 0.27, 0.6512, 0.8592], ["B", 0.3683, 0.3692, 0.8922], ["Mg", 0.4944, 0.1517, 0.6332], ["Mg", 0.8223, 0.9381, 0.8891], ["O", 0.661, 0.115, 0.665], ["B", 0.3177, 0.9142, 0.8841], ["O", 0.9918, 0.1205, 0.9143], ["O", 0.4661, 0.4756, 0.8765], ["Mg", 0.1715, 0.2048, 0.9363], ["O", 0.2205, 0.101, 0.7671], ["B", 0.7211, 0.904, 0.7779], ["O", 0.9493, 0.8568, 0.8133], ["O", 0.1483, 0.1838, 0.8278], ["O", 0.3422, 0.6982, 0.6148], ["Mg", 0.6857, 0.6956, 0.9429], ["B", 0.8846, 0.7093, 0.8139], ["Mg", 0.7397, 0.1346, 0.798], ["O", 0.3382, 0.1364, 0.6128], ["O", 0.2274, 0.915, 0.8108], ["O", 0.2713, 0.4798, 0.8279], ["Mg", 0.5863, 0.6747, 0.8854], ["Mg", 0.9811, 0.1527, 0.6362], ["O", 0.5243, 0.5312, 0.9621], ["O", 0.4845, 0.4422, 0.7663], ["O", 0.9171, 0.2032, 0.864], ["O", 0.1744, 0.5378, 0.9249], ["O", 0.6162, 0.8966, 0.7058], ["Mg", 0.6704, 0.2582, 0.7587], ["Mg", 0.3175, 0.2888, 0.7827], ["Mg", 0.4451, 0.4725, 0.7302], ["O", 0.7059, 0.1629, 0.8419], ["O", 0.0086, 0.0062, 0.6156], ["O", 0.8529, 0.9773, 0.6625], ["B", 0.2979, 0.6123, 0.8337], ["O", 0.0514, 0.435, 0.7194], ["Mg", 0.9759, 0.2549, 0.7427], ["O", 0.8572, 0.6744, 0.6147], ["O", 0.2763, 0.3179, 0.7114], ["O", 0.7083, 0.3661, 0.7938], ["O", 0.6064, 0.849, 0.7609], ["O", 0.9224, 0.3001, 0.8196], ["O", 0.3319, 0.8368, 0.7621], ["Mg", 0.771, 0.84, 0.8299], ["Mg", 0.2237, 0.4591, 0.6971], ["O", 0.4512, 0.3123, 0.8172], ["Mg", 0.1056, 0.3177, 0.8088], ["O", 0.9277, 0.3875, 0.9178], ["Mg", 0.8056, 0.3264, 0.9494], ["Mg", 0.6908, 0.804, 0.6794], ["O", 0.8195, 0.1497, 0.6157], ["Mg", 0.971, 0.5475, 0.7378], ["O", 0.0641, 0.8787, 0.9305], ["O", 0.9781, 0.9543, 0.8659], ["O", 0.4259, 0.9603, 0.8656], ["O", 0.568, 0.4266, 0.7026], ["Mg", 0.1565, 0.1439, 0.731], ["Mg", 0.6169, 0.9923, 0.868], ["O", 0.3474, 0.6935, 0.9665], ["Mg", 0.1211, 0.985, 0.8339], ["O", 0.394, 0.1319, 0.6678], ["O", 0.8242, 0.1715, 0.963], ["Mg", 0.3415, 0.3523, 0.8425], ["B", 0.0695, 0.8242, 0.7306], ["Mg", 0.8876, 0.2125, 0.9028], ["O", 0.2156, 0.8225, 0.6147], ["Mg", 0.4824, 0.3429, 0.9484], ["O", 0.8716, 0.7328, 0.9619], ["Mg", 0.9078, 0.4558, 0.799], ["O", 0.4713, 0.6948, 0.9152], ["O", 0.3654, 0.3669, 0.9207], ["B", 0.6355, 0.3682, 0.7169], ["Mg", 0.0727, 0.1587, 0.8668], ["O", 0.164, 0.3474, 0.6174], ["O", 0.7013, 0.9377, 0.8045], ["O", 0.9966, 0.4877, 0.9609], ["O", 0.9621, 0.2998, 0.6637], ["Mg", 0.3437, 0.5281, 0.9425], ["Mg", 0.6089, 0.4745, 0.7964], ["Mg", 0.2682, 0.9663, 0.9398], ["Mg", 0.7814, 0.9135, 0.7304], ["O", 0.1985, 0.2206, 0.6534], ["O", 0.2136, 0.8123, 0.9666], ["O", 0.8334, 0.5029, 0.6634], ["Mg", 0.8267, 0.3175, 0.6365], ["Mg", 0.6565, 0.9809, 0.6351], ["O", 0.0621, 0.7171, 0.7148], ["O", 0.4693, 0.9539, 0.6154], ["Mg", 0.7605, 0.5953, 0.6899], ["Mg", 0.5626, 0.2217, 0.818], ["Mg", 0.5151, 0.0995, 0.6908], ["B", 0.2311, 0.3452, 0.6419], ["O", 0.9962, 0.4956, 0.6162], ["Mg", 0.4785, 0.8681, 0.7893], ["O", 0.7763, 0.7568, 0.9067], ["Mg", 0.8425, 0.832, 0.6318], ["O", 0.5236, 0.8069, 0.662], ["O", 0.6662, 0.8448, 0.8619], ["O", 0.8038, 0.7793, 0.7074], ["O", 0.6459, 0.3342, 0.9614], ["O", 0.5168, 0.4982, 0.6154], ["O", 0.0611, 0.5438, 0.7726], ["O", 0.3565, 0.5947, 0.7268], ["O", 0.1365, 0.6249, 0.6654], ["O", 0.2008, 0.3494, 0.9628], ["O", 0.1091, 0.9523, 0.7186], ["O", 0.4579, 0.9423, 0.962], ["B", 0.0421, 0.4758, 0.9341], ["Mg", 0.3353, 0.0112, 0.7765], ["Mg", 0.1708, 0.531, 0.6351], ["Mg", 0.0003, 0.6608, 0.6392], ["O", 0.5346, 0.0789, 0.7905], ["O", 0.1484, 0.3227, 0.7693], ["Mg", 0.1896, 0.8037, 0.6829], ["O", 0.7707, 0.4544, 0.7262], ["Mg", 0.9993, 0.8346, 0.8922], ["O", 0.9935, 0.9852, 0.9637], ["Mg", 0.9736, 0.4655, 0.6827], ["B", 0.8509, 0.227, 0.8428], ["Mg", 0.2972, 0.6732, 0.8983], ["Mg", 0.1848, 0.0352, 0.6378], ["Mg", 0.8383, 0.1265, 0.6843], ["O", 0.186, 0.8766, 0.8739], ["Mg", 0.277, 0.8234, 0.8392], ["Mg", 0.4386, 0.798, 0.7336], ["O", 0.6838, 0.8585, 0.9603], ["O", 0.0668, 0.86, 0.6605], ["O", 0.7411, 0.648, 0.8173], ["Mg", 0.6913, 0.5114, 0.6331], ["O", 0.2633, 0.2561, 0.8792], ["O", 0.3363, 0.8835, 0.9109], ["O", 0.9452, 0.0997, 0.7176], ["B", 0.3364, 0.8102, 0.9641], ["Mg", 0.1436, 0.7396, 0.7846], ["O", 0.6685, 0.8268, 0.6151], ["B", 0.9763, 0.8611, 0.9515], ["O", 0.3438, 0.7202, 0.8145], ["Mg", 0.8521, 0.0321, 0.9451], ["B", 0.3414, 0.8255, 0.6161], ["O", 0.6629, 0.3209, 0.6173], ["O", 0.0388, 0.7967, 0.7581]]}, "structure_after_r2scan": {"lattice_angstrom": [[9.567, 5.524, 0.0], [-9.567, 5.524, 0.0], [0.0, 0.0, 48.63]], "sites_fractional": [["Ga", 0.9948, 0.4962, 0.5781], ["Ga", 0.1693, 0.8324, 0.576], ["Ga", 0.0014, 0.0011, 0.5775], ["Ga", 0.1664, 0.3326, 0.5773], ["Ga", 0.3321, 0.665, 0.5748], ["Ga", 0.333, 0.1645, 0.5765], ["Ga", 0.5016, 0.4968, 0.5778], ["Ga", 0.667, 0.8305, 0.5771], ["Ga", 0.4971, 0.9959, 0.5748], ["Ga", 0.6628, 0.3307, 0.5784], ["Ga", 0.835, 0.6659, 0.5768], ["Ga", 0.8308, 0.1625, 0.578], ["N", 0.1632, 0.6621, 0.5635], ["N", 0.333, 0.9966, 0.5623], ["N", 0.1668, 0.1681, 0.5639], ["N", 0.3331, 0.4986, 0.5644], ["N", 0.5001, 0.8309, 0.5631], ["N", 0.4996, 0.3311, 0.5635], ["N", 0.6677, 0.6653, 0.5635], ["N", 0.8332, 0.9985, 0.5638], ["N", 0.6644, 0.1641, 0.5645], ["N", 0.8298, 0.4959, 0.564], ["N", 0.0038, 0.8344, 0.5642], ["N", 0.9985, 0.3305, 0.5646], ["Ga", 0.1654, 0.6657, 0.5235], ["Ga", 0.3332, 0.9998, 0.523], ["Ga", 0.1666, 0.167, 0.5239], ["Ga", 0.3336, 0.4992, 0.5238], ["Ga", 0.5008, 0.8333, 0.5232], ["Ga", 0.5005, 0.3334, 0.5239], ["Ga", 0.6668, 0.6665, 0.5239], ["Ga", 0.8334, 1.0, 0.524], ["Ga", 0.6669, 0.1672, 0.524], ["Ga", 0.8326, 0.4993, 0.5241], ["Ga", 0.0004, 0.8337, 0.5239], ["Ga", 0.9997, 0.333, 0.5243], ["N", 0.0, 0.5, 0.5104], ["N", 0.1667, 0.8333, 0.5104], ["N", 0.0, 0.0, 0.5104], ["N", 0.1667, 0.3333, 0.5104], ["N", 0.3333, 0.6667, 0.5104], ["N", 0.3333, 0.1667, 0.5104], ["N", 0.5, 0.5, 0.5104], ["N", 0.6667, 0.8333, 0.5104], ["N", 0.5, 0.0, 0.5104], ["N", 0.6667, 0.3333, 0.5104], ["N", 0.8333, 0.6667, 0.5104], ["N", 0.8333, 0.1667, 0.5104], ["Ga", 0.0, 0.5, 0.4701], ["Ga", 0.1667, 0.8333, 0.4701], ["Ga", 0.0, 0.0, 0.4701], ["Ga", 0.1667, 0.3333, 0.4701], ["Ga", 0.3333, 0.6667, 0.4701], ["Ga", 0.3333, 0.1667, 0.4701], ["Ga", 0.5, 0.5, 0.4701], ["Ga", 0.6667, 0.8333, 0.4701], ["Ga", 0.5, 0.0, 0.4701], ["Ga", 0.6667, 0.3333, 0.4701], ["Ga", 0.8333, 0.6667, 0.4701], ["Ga", 0.8333, 0.1667, 0.4701], ["N", 0.1667, 0.6667, 0.457], ["N", 0.3333, 1.0, 0.457], ["N", 0.1667, 0.1667, 0.457], ["N", 0.3333, 0.5, 0.457], ["N", 0.5, 0.8333, 0.457], ["N", 0.5, 0.3333, 0.457], ["N", 0.6667, 0.6667, 0.457], ["N", 0.8333, 1.0, 0.457], ["N", 0.6667, 0.1667, 0.457], ["N", 0.8333, 0.5, 0.457], ["N", 0.0, 0.8333, 0.457], ["N", 1.0, 0.3333, 0.457], ["Ga", 0.1667, 0.6667, 0.4167], ["Ga", 0.3333, 1.0, 0.4167], ["Ga", 0.1667, 0.1667, 0.4167], ["Ga", 0.3333, 0.5, 0.4167], ["Ga", 0.5, 0.8333, 0.4167], ["Ga", 0.5, 0.3333, 0.4167], ["Ga", 0.6667, 0.6667, 0.4167], ["Ga", 0.8333, 1.0, 0.4167], ["Ga", 0.6667, 0.1667, 0.4167], ["Ga", 0.8333, 0.5, 0.4167], ["Ga", 0.0, 0.8333, 0.4167], ["Ga", 1.0, 0.3333, 0.4167], ["N", 0.0, 0.5, 0.4036], ["N", 0.1667, 0.8333, 0.4036], ["N", 0.0, 0.0, 0.4036], ["N", 0.1667, 0.3333, 0.4036], ["N", 0.3333, 0.6667, 0.4036], ["N", 0.3333, 0.1667, 0.4036], ["N", 0.5, 0.5, 0.4036], ["N", 0.6667, 0.8333, 0.4036], ["N", 0.5, 0.0, 0.4036], ["N", 0.6667, 0.3333, 0.4036], ["N", 0.8333, 0.6667, 0.4036], ["N", 0.8333, 0.1667, 0.4036], ["Ga", 0.0, 0.5, 0.3633], ["Ga", 0.1667, 0.8333, 0.3633], ["Ga", 0.0, 0.0, 0.3633], ["Ga", 0.1667, 0.3333, 0.3633], ["Ga", 0.3333, 0.6667, 0.3633], ["Ga", 0.3333, 0.1667, 0.3633], ["Ga", 0.5, 0.5, 0.3633], ["Ga", 0.6667, 0.8333, 0.3633], ["Ga", 0.5, 0.0, 0.3633], ["Ga", 0.6667, 0.3333, 0.3633], ["Ga", 0.8333, 0.6667, 0.3633], ["Ga", 0.8333, 0.1667, 0.3633], ["N", 0.1667, 0.6667, 0.3502], ["N", 0.3333, 1.0, 0.3502], ["N", 0.1667, 0.1667, 0.3502], ["N", 0.3333, 0.5, 0.3502], ["N", 0.5, 0.8333, 0.3502], ["N", 0.5, 0.3333, 0.3502], ["N", 0.6667, 0.6667, 0.3502], ["N", 0.8333, 1.0, 0.3502], ["N", 0.6667, 0.1667, 0.3502], ["N", 0.8333, 0.5, 0.3502], ["N", 0.0, 0.8333, 0.3502], ["N", 1.0, 0.3333, 0.3502], ["H", 0.3333, 1.0, 0.3292], ["H", 0.1667, 0.1667, 0.3292], ["H", 0.3333, 0.5, 0.3292], ["H", 0.5, 0.8333, 0.3292], ["H", 0.6667, 0.6667, 0.3292], ["H", 0.6667, 0.1667, 0.3292], ["H", 0.8333, 0.5, 0.3292], ["H", 0.0, 0.8333, 0.3292], ["H", 1.0, 0.3333, 0.3292], ["Ga", 0.0035, 0.5006, 0.9988], ["Ga", 0.1689, 0.8303, 0.0036], ["Ga", 0.9979, 0.0011, 0.0022], ["Ga", 0.1676, 0.3346, 0.9989], ["Ga", 0.3347, 0.6656, 0.0044], ["Ga", 0.3251, 0.1615, 0.9979], ["Ga", 0.5028, 0.5079, 0.9997], ["Ga", 0.667, 0.8388, 0.9982], ["Ga", 0.5002, 0.0003, 0.0004], ["Ga", 0.6582, 0.3352, 0.9992], ["Ga", 0.8382, 0.6744, 0.9994], ["Ga", 0.8325, 0.1699, 0.0001], ["N", 0.1643, 0.662, 0.015], ["N", 0.3348, 0.0027, 0.0134], ["N", 0.1651, 0.1664, 0.0131], ["N", 0.335, 0.5002, 0.0139], ["N", 0.5033, 0.8367, 0.0141], ["N", 0.4917, 0.3333, 0.0121], ["N", 0.6714, 0.6736, 0.0125], ["N", 0.8316, 0.0021, 0.0134], ["N", 0.6632, 0.1694, 0.0127], ["N", 0.8335, 0.5029, 0.0112], ["N", 0.0042, 0.8358, 0.0137], ["N", 0.0011, 0.335, 0.013], ["Ga", 0.1653, 0.6649, 0.0545], ["Ga", 0.3345, 0.0019, 0.0535], ["Ga", 0.1673, 0.1673, 0.0532], ["Ga", 0.3334, 0.4989, 0.0538], ["Ga", 0.5018, 0.8347, 0.0539], ["Ga", 0.4983, 0.333, 0.0527], ["Ga", 0.6672, 0.668, 0.0529], ["Ga", 0.8323, 0.0002, 0.0534], ["Ga", 0.6662, 0.1671, 0.0531], ["Ga", 0.8336, 0.5005, 0.0524], ["Ga", 1.0, 0.8334, 0.054], ["Ga", 0.0006, 0.3337, 0.053], ["N", 0.0, 0.5, 0.0666], ["N", 0.1667, 0.8333, 0.0666], ["N", 0.0, 0.0, 0.0666], ["N", 0.1667, 0.3333, 0.0666], ["N", 0.3333, 0.6667, 0.0666], ["N", 0.3333, 0.1667, 0.0666], ["N", 0.5, 0.5, 0.0666], ["N", 0.6667, 0.8333, 0.0666], ["N", 0.5, 0.0, 0.0666], ["N", 0.6667, 0.3333, 0.0666], ["N", 0.8333, 0.6667, 0.0666], ["N", 0.8333, 0.1667, 0.0666], ["Ga", 0.0, 0.5, 0.1068], ["Ga", 0.1667, 0.8333, 0.1068], ["Ga", 0.0, 0.0, 0.1068], ["Ga", 0.1667, 0.3333, 0.1068], ["Ga", 0.3333, 0.6667, 0.1068], ["Ga", 0.3333, 0.1667, 0.1068], ["Ga", 0.5, 0.5, 0.1068], ["Ga", 0.6667, 0.8333, 0.1068], ["Ga", 0.5, 0.0, 0.1068], ["Ga", 0.6667, 0.3333, 0.1068], ["Ga", 0.8333, 0.6667, 0.1068], ["Ga", 0.8333, 0.1667, 0.1068], ["N", 0.1667, 0.6667, 0.12], ["N", 0.3333, 1.0, 0.12], ["N", 0.1667, 0.1667, 0.12], ["N", 0.3333, 0.5, 0.12], ["N", 0.5, 0.8333, 0.12], ["N", 0.5, 0.3333, 0.12], ["N", 0.6667, 0.6667, 0.12], ["N", 0.8333, 1.0, 0.12], ["N", 0.6667, 0.1667, 0.12], ["N", 0.8333, 0.5, 0.12], ["N", 0.0, 0.8333, 0.12], ["N", 1.0, 0.3333, 0.12], ["Ga", 0.1667, 0.6667, 0.1602], ["Ga", 0.3333, 1.0, 0.1602], ["Ga", 0.1667, 0.1667, 0.1602], ["Ga", 0.3333, 0.5, 0.1602], ["Ga", 0.5, 0.8333, 0.1602], ["Ga", 0.5, 0.3333, 0.1602], ["Ga", 0.6667, 0.6667, 0.1602], ["Ga", 0.8333, 1.0, 0.1602], ["Ga", 0.6667, 0.1667, 0.1602], ["Ga", 0.8333, 0.5, 0.1602], ["Ga", 0.0, 0.8333, 0.1602], ["Ga", 1.0, 0.3333, 0.1602], ["N", 0.0, 0.5, 0.1734], ["N", 0.1667, 0.8333, 0.1734], ["N", 0.0, 0.0, 0.1734], ["N", 0.1667, 0.3333, 0.1734], ["N", 0.3333, 0.6667, 0.1734], ["N", 0.3333, 0.1667, 0.1734], ["N", 0.5, 0.5, 0.1734], ["N", 0.6667, 0.8333, 0.1734], ["N", 0.5, 0.0, 0.1734], ["N", 0.6667, 0.3333, 0.1734], ["N", 0.8333, 0.6667, 0.1734], ["N", 0.8333, 0.1667, 0.1734], ["Ga", 0.0, 0.5, 0.2136], ["Ga", 0.1667, 0.8333, 0.2136], ["Ga", 0.0, 0.0, 0.2136], ["Ga", 0.1667, 0.3333, 0.2136], ["Ga", 0.3333, 0.6667, 0.2136], ["Ga", 0.3333, 0.1667, 0.2136], ["Ga", 0.5, 0.5, 0.2136], ["Ga", 0.6667, 0.8333, 0.2136], ["Ga", 0.5, 0.0, 0.2136], ["Ga", 0.6667, 0.3333, 0.2136], ["Ga", 0.8333, 0.6667, 0.2136], ["Ga", 0.8333, 0.1667, 0.2136], ["N", 0.1667, 0.6667, 0.2268], ["N", 0.3333, 1.0, 0.2268], ["N", 0.1667, 0.1667, 0.2268], ["N", 0.3333, 0.5, 0.2268], ["N", 0.5, 0.8333, 0.2268], ["N", 0.5, 0.3333, 0.2268], ["N", 0.6667, 0.6667, 0.2268], ["N", 0.8333, 1.0, 0.2268], ["N", 0.6667, 0.1667, 0.2268], ["N", 0.8333, 0.5, 0.2268], ["N", 0.0, 0.8333, 0.2268], ["N", 1.0, 0.3333, 0.2268], ["H", 0.3333, 1.0, 0.2478], ["H", 0.1667, 0.1667, 0.2478], ["H", 0.3333, 0.5, 0.2478], ["H", 0.5, 0.8333, 0.2478], ["H", 0.6667, 0.6667, 0.2478], ["H", 0.6667, 0.1667, 0.2478], ["H", 0.8333, 0.5, 0.2478], ["H", 0.0, 0.8333, 0.2478], ["H", 1.0, 0.3333, 0.2478], ["O", 0.3117, 0.1462, 0.9588], ["Mg", 0.9571, 0.9196, 0.6884], ["O", 0.9211, 0.6277, 0.8127], ["Mg", 0.1574, 0.49, 0.7525], ["Mg", 0.976, 0.9134, 0.7747], ["B", 0.4882, 0.8538, 0.6857], ["O", 0.6696, 0.6576, 0.6571], ["O", 0.5513, 0.2259, 0.7227], ["O", 0.6933, 0.0165, 0.9071], ["Mg", 0.345, 0.2669, 0.6819], ["O", 0.7587, 0.1722, 0.7622], ["Mg", 0.5439, 0.8777, 0.9321], ["O", 0.3816, 0.8776, 0.6938], ["O", 0.2875, 0.4683, 0.6564], ["O", 0.7982, 0.9057, 0.7677], ["Mg", 0.5035, 0.6509, 0.6351], ["O", 0.245, 0.6402, 0.8599], ["B", 0.3521, 0.3662, 0.8917], ["Mg", 0.4861, 0.1525, 0.6331], ["Mg", 0.806, 0.9294, 0.8877], ["O", 0.6593, 0.124, 0.6651], ["B", 0.3015, 0.9014, 0.8851], ["O", 0.9771, 0.1173, 0.9134], ["O", 0.4475, 0.4713, 0.8754], ["Mg", 0.1582, 0.2013, 0.9352], ["O", 0.1713, 0.0746, 0.7694], ["B", 0.6712, 0.8794, 0.7768], ["O", 0.9056, 0.8386, 0.8125], ["O", 0.1209, 0.1796, 0.8267], ["O", 0.3345, 0.6972, 0.6145], ["Mg", 0.679, 0.6918, 0.9428], ["B", 0.8433, 0.6909, 0.8134], ["Mg", 0.7, 0.1137, 0.7988], ["O", 0.3306, 0.1358, 0.6124], ["O", 0.1867, 0.8957, 0.812], ["O", 0.2392, 0.4696, 0.8274], ["Mg", 0.5713, 0.6669, 0.8858], ["Mg", 0.9776, 0.1531, 0.6355], ["O", 0.5166, 0.5279, 0.9617], ["O", 0.4381, 0.4075, 0.766], ["O", 0.8903, 0.1911, 0.8633], ["O", 0.1619, 0.528, 0.9247], ["O", 0.5844, 0.8755, 0.7063], ["Mg", 0.6157, 0.2204, 0.7601], ["Mg", 0.273, 0.262, 0.785], ["Mg", 0.4026, 0.4509, 0.7304], ["O", 0.6751, 0.1455, 0.8418], ["O", 0.0014, 0.0056, 0.6152], ["O", 0.8396, 0.9811, 0.6621], ["B", 0.2619, 0.6001, 0.8338], ["O", 0.0111, 0.4202, 0.7201], ["Mg", 0.9299, 0.2395, 0.7438], ["O", 0.8479, 0.6742, 0.6143], ["O", 0.2398, 0.2948, 0.7109], ["O", 0.6692, 0.3423, 0.7936], ["O", 0.5552, 0.822, 0.7607], ["O", 0.8875, 0.2841, 0.8188], ["O", 0.2891, 0.8181, 0.7616], ["Mg", 0.7216, 0.8144, 0.8272], ["Mg", 0.178, 0.4261, 0.6957], ["O", 0.4158, 0.294, 0.818], ["Mg", 0.0729, 0.3099, 0.8082], ["O", 0.9146, 0.3817, 0.9177], ["Mg", 0.7955, 0.3221, 0.9498], ["Mg", 0.6741, 0.8032, 0.6788], ["O", 0.8167, 0.1546, 0.6159], ["Mg", 0.9377, 0.5451, 0.7388], ["O", 0.0564, 0.8803, 0.9304], ["O", 0.9681, 0.9505, 0.866], ["O", 0.4034, 0.9487, 0.8651], ["O", 0.5343, 0.4171, 0.7022], ["Mg", 0.1175, 0.134, 0.7335], ["Mg", 0.5934, 0.9793, 0.8686], ["O", 0.3382, 0.6902, 0.9661], ["Mg", 0.0821, 0.9779, 0.8307], ["O", 0.3784, 0.1232, 0.6673], ["O", 0.8153, 0.1677, 0.9629], ["Mg", 0.314, 0.3479, 0.8424], ["B", 0.0393, 0.8086, 0.7303], ["Mg", 0.869, 0.2052, 0.9023], ["O", 0.2107, 0.8242, 0.6145], ["Mg", 0.4715, 0.338, 0.9484], ["O", 0.8654, 0.7333, 0.9617], ["Mg", 0.8674, 0.439, 0.7997], ["O", 0.4574, 0.6879, 0.915], ["O", 0.3572, 0.3618, 0.9201], ["B", 0.61, 0.3673, 0.7167], ["Mg", 0.0517, 0.1529, 0.8668], ["O", 0.1577, 0.3474, 0.6166], ["O", 0.6523, 0.914, 0.8037], ["O", 0.9864, 0.4826, 0.9608], ["O", 0.97, 0.3145, 0.6644], ["Mg", 0.3347, 0.5239, 0.9424], ["Mg", 0.5684, 0.4499, 0.7955], ["Mg", 0.2595, 0.9635, 0.9398], ["Mg", 0.7498, 0.9058, 0.7294], ["O", 0.1892, 0.2191, 0.6527], ["O", 0.2056, 0.8107, 0.9664], ["O", 0.8175, 0.5013, 0.6627], ["Mg", 0.8194, 0.3216, 0.637], ["Mg", 0.6533, 0.9842, 0.6356], ["O", 0.0394, 0.7087, 0.7133], ["O", 0.4641, 0.9543, 0.6152], ["Mg", 0.7373, 0.5903, 0.6902], ["Mg", 0.5246, 0.2017, 0.8191], ["Mg", 0.5053, 0.0973, 0.6904], ["B", 0.2235, 0.3454, 0.6414], ["O", 0.9874, 0.4954, 0.6157], ["Mg", 0.4342, 0.8489, 0.7891], ["O", 0.7634, 0.7513, 0.9061], ["Mg", 0.835, 0.8318, 0.6321], ["O", 0.5097, 0.8087, 0.661], ["O", 0.6453, 0.8342, 0.8616], ["O", 0.7835, 0.777, 0.7069], ["O", 0.6369, 0.3316, 0.9614], ["O", 0.5078, 0.4997, 0.6148], ["O", 0.0202, 0.5207, 0.7733], ["O", 0.3143, 0.5721, 0.7261], ["O", 0.1207, 0.6281, 0.6645], ["O", 0.1947, 0.3453, 0.9625], ["O", 0.0772, 0.9404, 0.7206], ["O", 0.4509, 0.9392, 0.9623], ["B", 0.0301, 0.4685, 0.934], ["Mg", 0.2889, 0.9883, 0.7775], ["Mg", 0.1573, 0.5276, 0.636], ["Mg", 0.9886, 0.66, 0.6388], ["O", 0.4909, 0.06, 0.7906], ["O", 0.1064, 0.3009, 0.7683], ["Mg", 0.1738, 0.8046, 0.6824], ["O", 0.7455, 0.4627, 0.7237], ["Mg", 0.9861, 0.8298, 0.8926], ["O", 0.9857, 0.9865, 0.9635], ["Mg", 0.9589, 0.4765, 0.6837], ["B", 0.8205, 0.2121, 0.8424], ["Mg", 0.2826, 0.6654, 0.8986], ["Mg", 0.178, 0.0351, 0.6378], ["Mg", 0.8366, 0.1382, 0.6839], ["O", 0.1657, 0.8532, 0.8768], ["Mg", 0.2411, 0.8116, 0.8408], ["Mg", 0.3982, 0.7763, 0.733], ["O", 0.675, 0.854, 0.9599], ["O", 0.0502, 0.8608, 0.6602], ["O", 0.6987, 0.6269, 0.8155], ["Mg", 0.6803, 0.512, 0.633], ["O", 0.2404, 0.2566, 0.8793], ["O", 0.3322, 0.8795, 0.9117], ["O", 0.9161, 0.0927, 0.7181], ["B", 0.3283, 0.808, 0.9641], ["Mg", 0.1069, 0.7167, 0.7862], ["O", 0.6627, 0.8295, 0.6148], ["B", 0.9698, 0.8625, 0.9516], ["O", 0.2931, 0.7033, 0.8139], ["Mg", 0.84, 0.0281, 0.9445], ["B", 0.3356, 0.8256, 0.6163], ["O", 0.6552, 0.3213, 0.6169], ["O", 0.9978, 0.7663, 0.7573]]}, "definitions": "The barrier for holes is the channel's valence edge less the insulator's, and that for electrons is the insulator's conduction edge less the channel's. By our own rule, the glass's valence edge passes over one filled level for every 20 anions, which in oxides usually puts it 0.2 to 0.7 eV under the highest, and with nitrogen can put it further. Its conduction edge passes over up to as many empty levels that are spread over fewer than ten atoms.", "run_times": ["r²SCAN and HSE06 on the channel's crystal (4 atoms): 11 s on 16 vCPUs (Intel Xeon).", "melt, quench and vibrations of the glass with PET-MAD, 6 runs (126 atoms): 6,034 to 6,308 s each on 4 vCPUs (AMD EPYC).", "r²SCAN relaxation of the glass in the DFT code, 6 runs (126 atoms): 166 to 426 s each on 16 vCPUs (AMD EPYC).", "levels of the glass in the DFT code, once with HSE06 and twice with dielectric-dependent PBE0, 6 runs (126 atoms): 263 to 606 s each on 16 vCPUs (AMD EPYC, Intel Xeon).", "melt and quench of the insulator on the channel with PET-MAD, 10 runs (324 atoms): 1,649 to 8,373 s each on 16 vCPUs (AMD EPYC).", "r²SCAN relaxation of the stack in the DFT code, 10 runs (414 atoms): 363 to 1,148 s each on 16 vCPUs (AMD EPYC, Intel Xeon)."]}